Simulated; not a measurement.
{"formula": "BiInO3", "space_group": "Pnma", "property": "point defect", "of": {"defect": "O vacancy", "site": ["O", "8d", 0.1842, 0.5576, 0.6701]}, "method": {"name": "r²SCAN supercell at one k-point, searched from several starting structures in PBEsol, corrected for its size, and set against HSE06's band edges", "program": "VASP 6.6.1, with our DFT code for the band edges and the permittivity, and pydefect 0.10.1 for the correction", "known_error": "Seven anion vacancies' levels were 0.6 eV from measured ones on average; formation energies were 0.5 eV off for Schottky and Frenkel pairs, nearly all in halides, and a like calculation of neutral oxygen vacancies was 0.8 eV off."}, "notes": ["The band edges are HSE06's, by our DFT code, 3.7 eV apart. Aligned by the mean electrostatic potential, HSE06's valence-band top lies 0.49 eV below r²SCAN's, and its conduction-band bottom 0.18 eV above r²SCAN's, whose gap is 3.02 eV with the supercell's settings. These values leave out spin–orbit coupling, which narrows the ground state's gap by 0.28 eV. Unless it is said below, a deep level stays put while those edges move, so its depth changes by that edge's shift.", "The remaining notes are on the crystal's structure and ground state.", "A real form can lie above another if it is made at high pressure or temperature. DFT can also misrank two forms, as r²SCAN puts rutile above anatase, and hcp Co above bcc.", "With spin–orbit coupling a gap in r²SCAN is usually too narrow, so it needn't be nearer the real one than the gap without."], "caution": "Some of these results are doubtful; see the notes after them.", "values": {"stable_charges": null, "transition_levels": null, "formation_energy_with_fermi_level_at_valence_band_top_eV": null, "formation_energy_with_fermi_level_in_mid_gap_eV": null}, "structure": {"cell": {"a": 6.038, "b": 8.125, "c": 5.6}, "sites": [["Bi", "4c", 0.0409, 0.25, 0.4881], ["In", "4a", 0, 0, 0], ["O", "4c", 0.4548, 0.25, 0.6327], ["O", "8d", 0.1842, 0.5576, 0.6701]], "relaxed_in": "r²SCAN", "starting_structure": "a calculated one from the Materials Project"}, "ground_state": {"method": "r²SCAN", "program": "our DFT code", "energy_above_hull_meV_per_atom": 36, "magnetic_order": "none"}, "notes_on_the_results": {"notes": ["Charges from +2 to −2 were calculated, in a supercell of 80 atoms whose images lie 11.2 Å apart. There, at one mean-value k-point, away from Γ, VASP relaxed 14 defect structures with PBEsol, and then, with r²SCAN, the best at each charge that the defect held. A relaxation stops, often at its first step in the second functional, once it is predicted to gain under 4 meV more in the first or 8 meV in the second, and that gain is counted. One that runs out of steps may have up to 50 meV left. The size correction (after Kumagai and Oba) uses a static permittivity of 28 to 126 by axis. Of two sites it is on the one that is lowest at a charge of +2, by 0.08 eV in PBEsol. Its other charges were started only there, and on another site its levels may differ.", "The defect's levels aren't settled, since the perfect crystal itself gains by the distortion that the defect sets off.", "What follows is what came out all the same, and none of it is settled. Started from the distortion around one of the defect's states, the perfect supercell falls by 0.35 eV in PBEsol, and each state's energy may hold a gain of that kind. As the Fermi level rises through the gap, the defect's charge goes from +2 to +1, then 0, then −2. (+2/+1) lies 2.00 eV above the valence-band top and 1.69 eV below the conduction-band bottom. (+1/0) lies 2.21 eV above the valence-band top and 1.47 eV below the conduction-band bottom. (0/−2) lies 2.53 eV above the valence-band top and 1.15 eV below the conduction-band bottom. It takes more than one electron at once (negative U), and there the charge −1 lies 0.32 eV higher.", "At a charge of +2, its 2 nearest In (at first 2.19 Å away) move about 0.25 Å outwards, and its nearest Bi (at first 2.25 Å away) moves about 0.3 Å outwards. At a charge of +1, with one unpaired electron, its 2 nearest In (at first 2.19 Å away) move by under 0.05 Å on average, and its nearest Bi (at first 2.25 Å away) moves about 0.25 Å outwards. At a charge of 0, its 2 nearest In (at first 2.19 Å away) move about 0.45 Å inwards, and its nearest Bi (at first 2.25 Å away) moves about 0.3 Å outwards. At a charge of −2, its 2 nearest In (at first 2.19 Å away) move about 0.05 Å inwards, and its nearest Bi (at first 2.25 Å away) moves about 0.8 Å inwards.", "Formation energy, not settled: 1.47 eV with the Fermi level in mid-gap (−2.22 eV at the valence-band top and −0.32 eV at the conduction-band bottom), under the conditions of growth that favour the defect most, with a chemical potential, counted from the element at 0 K, of −2.14 eV for O, in equilibrium with elemental Bi and solid In₂O₃ from the Materials Project. Under the conditions that favour it least, it costs 1.04 eV more. Where the energy is below zero, the defect would form until it had moved the Fermi level. These energies put the crystal 36 meV per atom above its competing phases of other formulas, so it is taken as level with them, which narrows the chemical potentials' range or fixes them.", "At a charge of +1 the defect can capture a hole from the valence-band top, which frees 2.00 eV. Its luminescence isn't settled, since its levels aren't, so these numbers are only for information. The atoms then move, by 11.2 amu^½ Å in mass-weighted distance, and give 0.62 eV to phonons, so the emission peaks at 1.37 eV. Of that relaxation, 0.28 eV is the correction for the cell's size, mostly for the ions' polarisation beyond it. The motion and its forces are only those within the cell. By the forces that set off that motion, the phonons' mean energy is 51 meV, and so the Huang–Rhys factor is 12. That makes the band 0.42 eV wide at half its height in the cold, and 0.48 eV at 300 K. The two states' parabolas cross 0.76 eV up, which is the classical barrier to capture without light. Any error in HSE06's gap passes into these energies.", "The remaining notes are on the crystal's structure and ground state.", "Another structure of this formula, one from the Materials Project in space group Pna2_1, lies 8 meV per atom below the crystal.", "Without spin–orbit coupling, a wide gap in r²SCAN of an oxide of Bi is typically within about 10% of the measured edge of absorption."]}, "run_times": {"this_property": ["Our DFT code, r²SCAN single point (20 atoms, 36 k-points): 11 s on 4 vCPUs (AMD EPYC).", "Our DFT code, HSE06 single point with band energies (20 atoms, 24 k-points, bands at 5 k-points): 87 s on 16 vCPUs (AMD EPYC).", "Our DFT code, r²SCAN single point with band energies (20 atoms, 90 k-points, bands at 4 k-points): 18 s on 4 vCPUs (AMD EPYC).", "Our DFT code, r²SCAN DFPT Γ-point phonons, permittivity and Born charges with their ground state (20 atoms, 36 k-points, further k-points of its own for the field's response): 50 s on 16 vCPUs (AMD EPYC).", "Our DFT code, r²SCAN DFPT Γ-point phonons with their ground state (20 atoms, 144 k-points): 83 s on 16 vCPUs (AMD EPYC).", "pydefect, finite-size charge corrections, 17 runs: 2 to 3 s each on 4 vCPUs, summing to 44 s.", "Its runs, timed or not, include those on the perfect crystal, and any on an element, but not those behind its hull of competing phases."]}}